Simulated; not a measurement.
{"formula": "Ba4PtAg3", "space_group": "Pmm2", "property": "Bader charges", "method": {"name": "r²SCAN, with Bader's analysis of the density", "program": "our DFT code", "known_error": "In our tests on over 100 crystals, our DFT code's and VASP's mean charges of an element differed by 0.01 e in the median, and by about 0.3 e at most, in perchlorates, where our DFT code's match a calculation with all the electrons."}, "notes": ["Sites are numbered by element in the order of the structure's list, and are given only where an element's atoms differ by 0.05 e or more.", "A Bader charge is not an oxidation state: in a salt it's usually smaller, and in an alloy it also counts how the atoms share the space.", "Our own script averages the atoms' charges, and gives any maximum of the density on a bond between two like atoms of a non-metal or metalloid to those atoms.", "Electrons between the atoms, as in an electride, count as an atom's unless the density has a maximum there.", "The values leave out spin–orbit coupling."], "values": {"mean_charges_e": {"Ba": 1.14, "Pt": -1.53, "Ag": -1.01}, "charges_of_unlike_sites_e": {"Ag1": -0.93, "Ag2": -1.06, "Ag3": -1.04}, "mean_basin_volumes_Å3": {"Ba": 32.0, "Pt": 37.2, "Ag": 36.6}}, "structure": {"cell": {"a": 4.581, "b": 4.875, "c": 12.309}, "sites": [["Ba", "1a", 0, 0, 0], ["Ba", "1b", 0, 0.5, 0.295], ["Ba", "1c", 0.5, 0, 0.5364], ["Ba", "1d", 0.5, 0.5, 0.7931], ["Pt", "1a", 0, 0, 0.7324], ["Ag", "1b", 0, 0.5, 0.5941], ["Ag", "1c", 0.5, 0, 0.2175], ["Ag", "1d", 0.5, 0.5, 0.0863]], "relaxed_in": "r²SCAN", "starting_structure": "a calculated one from the Alexandria database"}, "ground_state": {"method": "r²SCAN", "program": "our DFT code", "energy_above_hull_meV_per_atom": 34, "magnetic_order": "none"}, "run_times": {"this_property": ["Our DFT code, r²SCAN single point with Bader charges (8 atoms, 336 k-points): 45 s on 4 vCPUs (AMD EPYC)."]}}